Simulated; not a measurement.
{"material": "amorphous Si₇₂Ti₁₆Al₁₂ oxide", "nominal_atomic_percent": {"Al": 4.08, "O": 65.99, "Si": 24.49, "Ti": 5.44}, "how_its_cells_were_made": "The learned potential PET-MAD-S 1.6 cooled 6 melts of about 100 atoms (starting temperature 3900 to 4500 K) at 86 to 98 K/ps, with its pressure corrected to DFT's, to 45% of their starting temperature, and then to 300 K in a few ps. VASP, in r²SCAN+rVV10 without spin, then relaxed each glass's atoms and volume at 0 K. Springs kept the hot anions from pairing. So fast a quench leaves more disorder than a real glass has, and the composition may really crystallise or unmix.", "cells": 6, "density": {"method": "The volume that VASP's r²SCAN+rVV10 gave after the learned potential's quench.", "known_error": "It was 4% from the measured density (root mean square) in 45 oxide glasses and dense films.", "g_per_cm3": 2.49}, "thermal_conductivity": {"method": "Calculated by the harmonic theory of Allen and Feldman, in r²SCAN+rVV10 without spin, by our plane-wave PAW DFT code. That relaxed each cell's atoms again at its volume, to 0.003 eV/Å, and found its force constants by perturbation theory, at 500 eV and Γ. They were interpolated to 4×4×4 wavevectors, with the long-ranged forces of the Born charges. A mode's diffusivity sums its couplings to the others by the heat flux, and we gave that sum's delta function a Gaussian's standard deviation of 1.4 to 1.5 meV, which is four spacings of the lower half of the modes. The modes have Bose–Einstein statistics, and the structure is frozen at every temperature. Anharmonicity, the long free paths of sound waves, any electrons' heat and a film's interfaces are left out.", "known_error": "It usually reads low, and it failed its check on films. For about 55 bulk oxide glasses at room temperature, it gave a median 0.8 of the measured value, and 0.65 to 1.1 for eight in ten. About a quarter of those were measured as diffusivities, which we multiplied by our own heat capacities. For 19 oxide and nitride films the median was 0.8 too, but that range was 0.5 to 1.6, and it predicted the changes between one laboratory's films no better than assuming none. In–Zn and In–Ga–Zn oxides read 0.45 to 0.75, and no oxide of Hf or Zr could be checked. Other temperatures are nearly unchecked, and the cold values can be much lower still, as Si₃N₄'s was at 100 K.", "numerical_tests": "In tests on three to fourteen oxide cells each, other k-points, a higher cutoff or HSE06 moved the value at 300 K by under 2%. Twice the atoms moved Al₂O₃'s by 2%, and SiO₂'s by −1 ± 8%. VASP's force constants, with our own sum, agreed within 3% in two cells.", "cautions": ["Some of these results are doubtful; see the notes after them."], "at_300_k_w_per_m_k": 0.909, "its_standard_error_over_the_cells": 0.01, "by_cell_at_300_k_w_per_m_k": {"1": 0.897, "2": 0.92, "3": 0.946, "4": 0.928, "5": 0.905, "6": 0.856}, "thermal_diffusivity_at_300_k_mm2_per_s": 0.504, "by_temperature_w_per_m_k": {"100 K": 0.458, "150 K": 0.634, "200 K": 0.755, "250 K": 0.843, "300 K": 0.909, "400 K": 0.999, "500 K": 1.06, "600 K": 1.09}, "notes_on_the_results": {"cautions": ["In cell 6, some interpolated modes away from Γ are imaginary, and are left out."]}}, "minimum_thermal_conductivity": {"method": "Cahill and Pohl's formula, for comparison, with the speeds of sound from Voigt's averages of VASP's r²SCAN+rVV10 elastic constants. For those a learned potential proposed how the ions follow a strain.", "known_error": "For about 75 oxides and nitrides, the value at 300 K was a median 1.0 times the measured one, and 0.7 to 1.6 for eight in ten. Such cells' Young's moduli average about a fifth under the measured ones, so the speeds are probably a tenth low.", "longitudinal_and_transverse_speeds_km_per_s": [5.76, 3.48], "at_300_k_w_per_m_k": 1.1, "at_high_temperature_w_per_m_k": 1.2}, "thermodynamics": {"method": "Our harmonic sums over the same r²SCAN+rVV10 modes of our DFT code, at constant volume.", "known_error": "They weren't checked against measurements. They leave out anharmonicity, expansion, the glass transition and the configurational entropy.", "heat_capacity_j_per_g_k": {"100 K": 0.262, "150 K": 0.411, "200 K": 0.536, "250 K": 0.64, "300 K": 0.726, "400 K": 0.855, "500 K": 0.942, "600 K": 1.0}, "vibrational_entropy_at_300_k_j_per_k_and_mole_of_atoms": 14.8, "zero_point_energy_mev_per_atom": 98.5}, "vibrations": {"method": "Our sums over the same harmonic r²SCAN+rVV10 modes and Allen–Feldman diffusivities of our DFT code, with the cells pooled. A participation ratio is 1 where all atoms share a mode's energy equally.", "known_error": "They weren't checked against measurements. In four cells of various glasses, VASP's wavenumbers agreed within about 5 cm⁻¹ (root mean square). So small a cell describes the lowest band poorly, and overstates a localised mode's participation ratio.", "columns": ["per cent of the modes", "their mean diffusivity in mm²/s", "per cent of the conductivity at 300 K", "their mean participation ratio at Γ", "per cent of the infrared intensity at Γ, by the Born charges of every cell"], "by_wavenumber_per_cm": {"0 to 100": [6.1, 0.916, 17.7, 0.47, 0.1], "100 to 200": [12.4, 0.749, 28.6, 0.5, 0.5], "200 to 300": [12.8, 0.579, 21.2, 0.47, 1.6], "300 to 400": [13.7, 0.408, 14.3, 0.47, 6.1], "400 to 500": [10.8, 0.301, 7.3, 0.44, 9.6], "500 to 600": [6.5, 0.287, 3.5, 0.36, 4.8], "600 to 700": [6.2, 0.275, 2.6, 0.3, 5.3], "700 to 800": [7.0, 0.23, 2.0, 0.27, 8.5], "800 to 900": [5.4, 0.142, 0.8, 0.17, 10.6], "900 to 1000": [4.2, 0.164, 0.5, 0.12, 16.5], "1000 to 1100": [7.5, 0.191, 0.8, 0.19, 25.1], "1100 to 1200": [6.0, 0.274, 0.7, 0.19, 9.9], "1200 to 1300": [1.3, 0.163, 0.1, 0.06, 1.4]}}, "dielectric_response": {"method": "Perturbation theory in r²SCAN+rVV10 by our DFT code, on a shifted 2×2×2 mesh, with the ions' part from the harmonic modes at Γ. One soft mode can dominate that part in a cell, so these are medians over every cell.", "known_error": "These weren't themselves checked against measurements. In 356 oxide cells both constants were a median 2% above those of a method in VASP, whose static constant erred by about 25% against measured oxides. That one was 1.6 to 1.8 times too high for five of nine films with much La or Zr, and only 0.4 to 0.6 of the four highest measured constants, those of Nb₂O₅, SrTa₂O₆, LaLuO₃ and a bismuth borate.", "electronic_dielectric_constant": 2.48, "static_dielectric_constant": 5.31, "mean_born_charges_e": {"Al": 2.75, "O": -1.73, "Si": 3.36, "Ti": 3.81}}, "run_times": ["r²SCAN+rVV10 relaxation, perturbation theory with a field and Allen–Feldman sums in our DFT code, 6 runs (97 to 100 atoms): 418 to 479 s each on 16 vCPUs (AMD EPYC)."]}